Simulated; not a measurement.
{"formula": "K3B6O10Br", "space_group": "R3m", "property": "orbital make-up of the electronic states", "method": {"name": "r²SCAN, with Löwdin's projections of the states", "program": "our DFT code", "known_error": "In our tests on 61 crystals, our DFT code and VASP agreed within 0.05 eV on a centre and 1 point on a share nine times in ten, but another choice of orbitals often changes a share by 10 to 60% of itself, and typically moves a centre by 0.1 eV, or by 0.3 for an early metal's d and 0.7 for a metal's p."}, "notes": ["Our DFT code projects the states on free atoms' orbitals, made orthogonal by Löwdin's method, and our own script averages over energy, so counts and shares are approximate.", "A shell's centre is the mean energy of the middle 80% of its filled states, over all its element's atoms, and its marks are the means around their 10% and 90% points. Its count includes its share of the bonds, so a formally empty shell has one too.", "What a shell has below the lowest energy that is counted, as in the 2s bands of N, O and F, is left out, so its count can be short.", "Energies are from the valence-band top, and states are counted down to −12 eV, or −17 for K 3p. A shell may have gaps between its marks, so its centre is a mean and needn't be a level. Weight in a distant band can pull a mark far out, and the centre too.", "The shares of the highest filled and the lowest empty state are means over any states that are degenerate with them. Those within 0.3 eV can differ, since a flatter band nearby can outweigh that state.", "These states are calculated without spin–orbit coupling, which would split Br 4p.", "The remaining notes are on the crystal's structure and ground state.", "The gap in r²SCAN is typically 20 to 30% too narrow, by our tests."], "caution": "Some of these results are doubtful; see the notes after them.", "values": {"filled_shells": {"K 3p": {"electrons_per_atom": 6.0, "centre_eV": -11.16, "lower_mark_eV": -11.2, "upper_mark_eV": -11.1}, "B 2p": {"electrons_per_atom": 1.1, "centre_eV": -5.57, "lower_mark_eV": -7.9, "upper_mark_eV": -2.7}, "O 2p": {"electrons_per_atom": 4.9, "centre_eV": -3.41, "lower_mark_eV": -7.9, "upper_mark_eV": -0.9}, "Br 4p": {"electrons_per_atom": 5.8, "centre_eV": -0.17, "lower_mark_eV": -0.3, "upper_mark_eV": 0.0}}, "shares_within_0.3_eV_of_the_valence_band_top_percent": {"Br 4p": 93, "O 2p": 4, "the rest": 3}, "shares_within_0.3_eV_of_the_conduction_band_bottom_percent": {"O 2p": 2, "B 2p": 1, "Br 4p": 1, "the rest": 96}, "shares_of_the_highest_filled_state_percent": {"Br 4p": 96, "O 2p": 2, "the rest": 1}, "shares_of_the_lowest_empty_state_percent": {"B 2p": 1, "O 2p": 1, "the rest": 98}}, "structure": {"cell": {"a": 10.114, "c": 8.859}, "sites": [["K", "9b", 0.1527, 0.8473, 0], ["B", "9b", 0.1501, 0.8499, 0.5538], ["B", "9b", 0.2461, 0.7539, 0.3359], ["O", "3a", 0, 0, 0.6624], ["O", "9b", 0.2222, 0.7778, 0.4928], ["O", "18c", 0.1002, 0.4328, 0.2572], ["Br", "3a", 0, 0, 0.2205]], "relaxed_in": "r²SCAN", "starting_structure": "a measured one from the Crystallography Open Database"}, "ground_state": {"method": "r²SCAN", "program": "our DFT code", "energy_above_hull_meV_per_atom": 0, "magnetic_order": "none"}, "notes_on_the_results": {"notes": ["The highest energy at which K 3p holds most of the states is −10.91 eV, and the next band begins 1.50 eV above that.", "The rest of the states lies in shells that aren't named, such as most elements' outer s, or in no orbital, as between the atoms. At the conduction-band bottom it is so large that the named shells are a poor description. Most metals' empty p shells aren't projected on, so their neighbours' counts and shares take in part of that weight."]}, "run_times": {"this_property": ["Our DFT code, r²SCAN single point with density of states (20 atoms, 4×4×4 k-mesh, 9×9×9 k-mesh for the density of states): 25 s on 16 vCPUs (AMD EPYC)."]}}